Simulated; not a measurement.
{"formula": "Hf2ZrGaN", "space_group": "Cmcm", "property": "electric field gradients and quadrupole couplings", "method": {"name": "r²SCAN", "program": "dft", "known_error": "In our tests on 74 crystals, 83 quadrupole couplings of various elements lay typically 10% from the measured ones, and within 25% four times in five, though small ones can be far off."}, "notes": ["The gradients are for atoms at rest. Vzz is the tensor's principal value of largest size. A coupling is the size of eQVzz/h, for the isotope's tabulated quadrupole moment Q (Stone, IAEA, INDC(NDS)-0833, 2021).", "Spin–orbit coupling is left out, which can move the gradients at and beside Hf. In our tests it moved some heavy elements' by next to nothing, and Bi's in Bi₂Se₃ by over half."], "caution": "Some of these results are doubtful; see the notes after them.", "values": {"sites": {"Hf": {"Vzz_1e21_V_per_m2": 10.2, "asymmetry": 0.17, "isotope": "177Hf", "quadrupole_coupling_size_MHz": 829, "highest_NQR_line_MHz": 177}, "Zr": {"Vzz_1e21_V_per_m2": 12.7, "asymmetry": 0.14, "isotope": "91Zr", "quadrupole_coupling_size_MHz": 54.1, "highest_NQR_line_MHz": 16.2}, "Ga": {"Vzz_1e21_V_per_m2": 7.09, "asymmetry": 0.44, "Vzz_axis": "along a", "isotope": "69Ga", "quadrupole_coupling_size_MHz": 29.3, "highest_NQR_line_MHz": 15.1}, "N": {"Vzz_1e21_V_per_m2": 0.82, "asymmetry": 0.81, "isotope": "14N", "quadrupole_coupling_size_MHz": 0.405, "highest_NQR_line_MHz": 0.386}}}, "structure": {"cell": {"a": 3.359, "b": 11.22, "c": 8.801}, "sites": [["Hf", "8f", 0, 0.3716, 0.0455], ["Zr", "4c", 0, 0.0499, 0.25], ["Ga", "4c", 0, 0.7496, 0.25], ["N", "4a", 0, 0, 0]], "relaxed_in": "r²SCAN", "starting_structure": "a calculated one, made by putting other elements into a structure from the Materials Project or the Crystallography Open Database and relaxing it with the learned potential PET-OMat"}, "ground_state": {"method": "r²SCAN", "program": "dft", "energy_above_hull_meV_per_atom": 5, "magnetic_order": "none"}, "notes_on_the_results": {"notes": ["By Löwdin's projections, Ga's p orbital along the axis of Vzz holds 0.76 electrons, and the two across it 0.96 each on average. These counts move charge from anions to cations, so they compare only between sites with like neighbours, and to about 0.03 electron. In our tests such counts followed large changes of a gradient, but not always those of about 10%.", "At Hf, Zr and N, a coarser mesh of k-points may change the gradient by up to a quarter, or by 0.04 × 10²¹ V/m² where it is small.", "Where the asymmetry is near 1, Vzz's sign and axis say little."]}, "run_times": {"this_property": ["r²SCAN single point with electric field gradients, 2 runs (10 atoms): 16 s (1,176 k-points) and 29 s (2,304 k-points) on 16 vCPUs (AMD EPYC).", "r²SCAN single point (10 atoms, 576 k-points): 50 s on 4 vCPUs (AMD EPYC).", "Together these used 15 vCPU-minutes."]}}